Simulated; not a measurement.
{"formula": "Mn3FeN3", "space_group": "P6_3/mmc", "property": "altermagnetism and spin splitting", "method": {"name": "r²SCAN", "program": "dft", "known_error": "Its classing of a given order agreed with a second analysis for all 137 antiferromagnets in our tests, so it is as sure as the calculated order and structure."}, "notes": ["These values belong to the calculated collinear order, which may well not be the real one, and another order would have others.", "The remaining notes are on the crystal's structure and ground state.", "r²SCAN can give a metal moments that are too large, or that the real one lacks, and can choose the wrong order.", "r²SCAN's large moments on Mn made several metals' volumes over 5% too large in our tests.", "r²SCAN puts the magnetic metals Cr, Fe and Co too low in energy beside many of their compounds, so this crystal's energy above the hull may be too high."], "caution": "The crystal's structure or ground state is in some doubt; see the notes after the results.", "structure": {"cell": {"a": 6.91, "c": 3.933}, "sites": [["Mn", "6h", 0.8335, 0.667, 0.25], ["Fe", "2c", "1/3", "2/3", 0.25], ["N", "6h", 0.1751, 0.3502, 0.25]], "relaxed_in": "r²SCAN", "starting_structure": "a calculated one from the Materials Project"}, "values": {"is_altermagnet": false, "largest_spin_moment_within_a_sphere_μB": 3.16}, "ground_state": {"method": "r²SCAN", "program": "dft", "energy_above_hull_meV_per_atom": 90, "magnetic_order": "antiferromagnetic"}, "notes_on_the_results": {"notes": ["In the calculated order, spins are opposed in half of the Mn–Mn pairs at 2.80 Å and in half of the Fe–Mn pairs at 2.80 Å. The real crystal's pattern can be another.", "It isn't an altermagnet, since a translation takes one spin's atoms to the other's, which makes the two spins' bands the same at every k-point. None of the orders that were searched is one.", "The remaining notes are on the crystal's structure and ground state.", "In its magnetic order, a distortion shifts atoms by up to 0.08 Å, which is averaged out in the structure that is given."]}}